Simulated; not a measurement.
{"formula": "FeRuRhSi", "space_group": "F-43m", "property": "plasma frequency and Fermi velocity", "method": {"name": "r²SCAN", "program": "The DFT code and BoltzTraP2 26.3.1", "known_error": "In our tests on 28 metals, its plasma frequencies missed the measured ones by 13% in the median and were mostly too high, most of all in the magnets Fe and FeSn, at 1.7 and 2.6 times the measured."}, "notes": ["BoltzTraP2 interpolated the bands from 145 irreducible k-points. The sums over the Fermi surface are at 300 K, without spin–orbit coupling. The plasma frequency is Drude's, unscreened. All electrons are taken to have one mean free path λ, which isn't calculated. Correlations that make electrons heavier are left out.", "These are the figures of the magnetic order that is given, and can change much with that order.", "The remaining notes are on the crystal's structure and ground state.", "r²SCAN puts the magnetic metals Cr, Fe and Co too low in energy beside many of their compounds, so one that has been made can seem unstable, most of all where that element is among its competing phases.", "r²SCAN can give a metal moments that are too large, or that the real one lacks, and can choose the wrong order."], "caution": "The crystal's structure or ground state is in some doubt; see the notes after the results.", "values": {"plasma_frequency_eV": 4.24, "rms_fermi_velocity_1e5_m_per_s": 4.03, "resistivity_times_mean_free_path_1e-16_ohm_m2": 16.4, "spin_polarisation_of_current_percent": 76}, "structure": {"cell": {"a": 5.894}, "sites": [["Fe", "4a", 0, 0, 0], ["Ru", "4c", 0.25, 0.25, 0.25], ["Rh", "4d", 0.75, 0.75, 0.75], ["Si", "4b", 0.5, 0.5, 0.5]], "relaxed_in": "r²SCAN", "starting_structure": "a calculated one from the Alexandria database"}, "ground_state": {"method": "r²SCAN", "program": "dft", "energy_above_hull_meV_per_atom": 15, "magnetic_order": "ferromagnetic"}, "notes_on_the_results": {"notes": ["The mean plasma frequency is 3.98 eV for the majority spin and 1.47 eV for the minority spin, which add in squares. In these sums the two spins have 0.12 and 0.42 states per eV and atom, with root-mean-square velocities of 7.97 and 1.58 × 10⁵ m/s. With one relaxation time, the current's spin polarisation is 76%, in favour of the majority spin.", "The remaining notes are on the crystal's structure and ground state.", "The ground state leaves out spin–orbit coupling, which is strong on Ru, and can change or remove the moments, and with them the order and any gap."]}, "run_times": {"this_property": ["r²SCAN single point with band energies, 3 runs (4 atoms, 16×16×16 k-mesh, spin-polarised): from 21 s (bands at 145 k-points) to 34 s (bands at 320 k-points) on 4 vCPUs (AMD EPYC), summing to 77 s.", "BoltzTraP2, band interpolation and Boltzmann transport, 2 runs (4 atoms, 8 bands): 18 s (56 irreducible k-points) and 22 s (145 irreducible k-points) on 4 vCPUs (AMD EPYC).", "Together these used 7.8 vCPU-minutes."]}}